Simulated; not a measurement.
{"step": "HCl* → Cl* + H*", "face": "MnP-type RhSi(011)", "about": "Part of a network of reactions for the thermal atomic layer deposition of RhSi on itself. The slab was cut from the crystal at rev-vdW-DF2's lattice (a = 5.570, b = 3.107, c = 6.393 Å), and is 7.0 Å thick, with its lowest 50% of atoms held and Si outermost. In rev-vdW-DF2 it had the lowest surface energy of 38 endings of 9 low-index faces that aren't polar, each in its smallest cell, at chemical potentials midway between those of the film's equilibria with its two neighbouring solids. In rev-vdW-DF2's tests of this slab with Cl, CO and an adatom, a finer k-mesh than the energies' moved an energy of adsorption by up to 0.02 eV (1.2%), and more held layers by 0.05 eV (3.8%), where the percentages are of those energies' mean size. The film is taken to be this form of the crystal, though it may grow in another, or be amorphous.", "method": "Plane-wave PAW DFT in our DFT code. rev-vdW-DF2 made the structures and vibrations, from starts that learned potentials proposed, and r²SCAN+rVV10, optB88-vdW and RPBE are single points on those structures. optB88-vdW is close kin to rev-vdW-DF2, so their agreement shows little, and RPBE has no dispersion, so it binds large fragments too weakly. A star marks what is adsorbed. Each fragment is alone in its cell on a clean face, where a film that grows is crowded and rough. Energies are electronic, with no zero-point energy unless they say so. The slab is Rh48Si48, with its lowest 48 atoms held, in a cell of 1.58 nm² by 22.5 Å, with a dipole correction. Its k-mesh is 2×2 shifted for structures and 2×2 shifted for energies, which are extrapolated from a Gaussian smearing of 0.2 eV. Each energy had a search for lower electronic states. rev-vdW-DF2's also tested for a magnet, and the other methods have spin only where it found one. Wavenumbers are with the slab held still, so by the reduced mass the stretch of a bond to one of its atoms is too low, by up to about half where that atom is much the lighter. Reactants and products are each at their lowest found, and apart, from runs that aren't among those timed here. Free molecules and solids were relaxed in rev-vdW-DF2 too, in cells and meshes of their own, and each method has one cutoff for them and the slab. Atoms count as bonded within 1.22 times the sum of their covalent radii plus 0.1 Å, and hollows of different stacking aren't told apart.", "search": "The learned potential PET-MAD began 18 scans and 40 guesses with the bonds half made, and refined the lowest, which it also tried at 24 other places. Another learned potential climbed from 32 copies of the lowest tops. DFT tried 3 of the lowest paths, and a lower one may exist. Moves between sites and conformers are taken to be faster than the step. One calculator jumped between all these structures, which is the likely cause of any warning on its trajectory's energy.", "known_errors": ["Against 15 barriers of small molecules on Ru, Rh, Ir and NiAl, derived from measurements (three are those of functionals that match molecular beams, one of them RPBE), the mean absolute error was 0.41 eV (46% of the mean size) in rev-vdW-DF2, 0.50 (55%) in r²SCAN+rVV10, 0.35 (39%) in optB88-vdW and 0.16 (18%) in RPBE. On average rev-vdW-DF2 put the 7 from the gas 0.56 eV (77%) too low, the 5 splittings on the surface 0.29 eV (31%) too low and the 3 recombinations 0.28 eV (22%) too high. In rev-vdW-DF2, 29 differences between them of over 0.2 eV (0.87 on average) were 58% off, and 86% had the right sign. So rev-vdW-DF2 missed our pass mark (0.2 eV and 25%, with differences under 50% off and 85% right in sign). RPBE met it. Trends between faces are barely tested. No measured case had a halogen, a precursor or a large ligand, or was on Mo or a silicide.", "A random 162 steps were searched again on PET-MAD alone, about three times as hard and from another seed. In rev-vdW-DF2 its top was over 0.1 eV lower (about 14% of a typical barrier) in 24, and that much higher in 11. Only 10 of the lower ones were converged saddles that lead to the products, and those were at most 0.5 eV lower.", "As a test of the program alone, VASP made r²SCAN+rVV10 single points on the same structures for 1099 steps of smaller fragments without spin. Its barriers differed from our DFT code's by a mean 0.004 eV (0.6% of their mean size), and by at most 0.03."], "outcome": "The top is a saddle that was converged on DFT's forces, with a negative curvature along its mode. DFT relaxations from its two sides gave the structures before and after it. Those could stop at 0.05 eV/Å, so either may be a shelf and no true minimum.", "top_above_the_reactants_eV": {"rev-vdW-DF2": 0.09, "r²SCAN+rVV10": 0.11, "optB88-vdW": 0.12, "RPBE": 0.13, "range": "0.04 eV, 36% of their mean size (0.03 eV without RPBE)"}, "top_above_the_free_molecule_eV": {"rev-vdW-DF2": -0.25, "r²SCAN+rVV10": -0.26, "optB88-vdW": -0.25, "RPBE": 0.14, "range": "0.40 eV, 178% of their mean size (0.01 eV without RPBE)", "signs": "differ, but only by RPBE's"}, "reaction_energy_eV": {"rev-vdW-DF2": -1.31, "r²SCAN+rVV10": -1.46, "optB88-vdW": -1.38, "RPBE": -1.33, "range": "0.15 eV, 11% of their mean size (0.15 eV without RPBE)", "signs": "agree"}, "rates": {"about": "By transition-state theory, at kT/h over the highest in free energy of the top and the two sides, with no tunnelling, diffusion or count of equivalent paths. Where two fragments meet, a constant is per site, and is to be multiplied by both coverages. The adsorbate's atoms vibrate harmonically on a rigid slab, with imaginary modes and those under 50 cm⁻¹ raised to that, which understates the entropy of what is loosely bound.", "°C": [200, 300, 400], "forward": {"rev-vdW-DF2_zero_point_change_to_the_top_eV": -0.04, "rev-vdW-DF2_prefactor_over_the_top_at_300_°C_per_s": "1.1e+12", "log10_rate_constant_per_s": {"rev-vdW-DF2": [11.5, 11.6, 11.7], "r²SCAN+rVV10": [11.2, 11.4, 11.5], "optB88-vdW": [11.2, 11.3, 11.4], "RPBE": [11.0, 11.2, 11.3], "range": [0.5, 0.4, 0.4], "range_without_RPBE": [0.3, 0.3, 0.3]}}, "backward": {"rev-vdW-DF2_zero_point_change_to_the_top_eV": -0.07, "rev-vdW-DF2_prefactor_over_the_top_at_300_°C_per_s": "1.3e+13", "log10_rate_constant_per_s": {"rev-vdW-DF2": [-1.0, 1.5, 3.3], "r²SCAN+rVV10": [-2.9, -0.1, 1.9], "optB88-vdW": [-2.1, 0.6, 2.5], "RPBE": [-1.7, 0.9, 2.8], "range": [1.9, 1.6, 1.4], "range_without_RPBE": [1.9, 1.6, 1.4]}}, "from_the_gas": {"about": "Of an ideal gas that is trapped at every collision, and then either leaves or takes this step, on 15 sites a nm².", "collisions_per_site_and_s_at_10_Pa": [13000.0, 12000.0, 11000.0], "log10_chance_per_collision": {"rev-vdW-DF2": [-0.1, -0.2, -0.3], "r²SCAN+rVV10": [-0.1, -0.1, -0.3], "optB88-vdW": [-0.1, -0.2, -0.3], "RPBE": [-3.4, -3.1, -2.9], "range": [3.3, 3.0, 2.6], "range_without_RPBE": [0.0, 0.1, 0.0]}}}, "in_rev-vdW-DF2": {"apart": {"HCl*": "no bond to the slab", "Cl*": "Cl to 1 Si", "H*": "H to 1 Si"}, "along_the_path": {"before": {"eV_against_the_top_on_the_structures_mesh": -0.08, "parting_Cl1–H2_Å": 1.34, "bonded": "no bond to the slab"}, "top": {"eV_against_the_top_on_the_structures_mesh": 0.0, "parting_Cl1–H2_Å": 1.41, "bonded": "no bond to the slab"}, "after": {"eV_against_the_top_on_the_structures_mesh": -1.4, "parting_Cl1–H2_Å": 3.3, "bonded": "Cl to 1 Si; H to 2 Rh"}}, "at_the_top": {"bonds_to_the_slab_Å": "none, and the nearest contact is 2.18 Å", "own_bonds_Å": {"Cl1–H2": 1.41}, "bader_charge_e": -0.12, "bader_charges_e": {"Cl1": -0.38, "H2": 0.26}, "work_function_eV": {"clean": 4.84, "with_it": 4.94}, "largest_move_of_a_slab_atom_Å": 0.03, "wavenumbers_cm-1": "112i 46 64 382 507 1442", "structure_Å": "Cl1 0.00 0.00 2.41; H2 0.65 0.53 1.28"}}, "notes": ["No barrier was sought between the gas and its adsorbed state."], "run_times": ["a search for a fragment's poses with the learned potential PET-MAD (98 atoms): 160 s on 16 vCPUs (AMD EPYC).", "a search for a step's saddles with the learned potential PET-MAD (98 atoms): 715 s on 16 vCPUs (AMD EPYC).", "rev-vdW-DF2 search for a saddle and its ends in our DFT code, with the learned potential PET-MAD choosing the steps (98 atoms): 1,275 s on 16 vCPUs (Intel Xeon).", "rev-vdW-DF2 relaxation of a slab in our DFT code (96 atoms): 34 s on 16 vCPUs (AMD EPYC).", "rev-vdW-DF2 single point on a slab in our DFT code, with a search for lower electronic states, 3 runs (96 to 98 atoms): 20 to 224 s each on 16 vCPUs (AMD EPYC).", "r²SCAN+rVV10 single point on a slab in our DFT code, with a search for lower electronic states, 2 runs (96 to 98 atoms): 98 to 113 s each on 16 vCPUs (AMD EPYC).", "optB88-vdW single point on a slab in our DFT code, with a search for lower electronic states, 2 runs (96 to 98 atoms): 34 to 55 s each on 16 vCPUs (AMD EPYC).", "RPBE single point on a slab in our DFT code, with a search for lower electronic states, 2 runs (96 to 98 atoms): 19 to 41 s each on 16 vCPUs (AMD EPYC).", "searches for saddles and their ends with a learned potential, and not DFT (98 atoms): 29 s on one shared H100.", "rev-vdW-DF2 force constants of an adsorbate by finite differences in our DFT code (98 atoms): 182 s on 16 vCPUs (AMD EPYC)."]}